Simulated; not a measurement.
{"formula": "Zr3Ni", "space_group": "Pnma", "property": "optical response and colour of a metal", "method": {"name": "r²SCAN", "program": "dft", "known_error": "In our tests on 21 metals, its reflectance near 633 nm missed the measured one by 4 percentage points in the median, but by 19 to 28 in copper, TiN and AuAl₂, and in an earlier test by 38 in VN."}, "notes": ["The spectrum is that of independent particles, without local fields or spin–orbit coupling. The free electrons' damping isn't calculated, but taken as 0.1 eV. The transitions between bands are smeared by 0.1 eV, and their lifetimes, which would smooth peaks and dips, are left out.", "A reflectance is a flat surface's at normal incidence, and the colour is that of its mirror reflection in daylight. They and ε are means over polarisations. The film is free-standing and has that mean ε, and the sunlight is AM1.5G. The sphere is far smaller than the wavelength, and a value for a range is a mean over photon energy.", "The lowest plasmon is taken as the first energy at which ε₁ rises through zero with an ε₂ under 2, or under 5 if that zero is sharp. The strongest peak of energy loss can lie far higher. Over 8 eV ε₁ often grazes zero, so the plasmon can be many eV wide, and another zero could have counted. Its energy hasn't been tested against measurement."], "caution": "The crystal's structure or ground state is in some doubt; see the notes after the results.", "values": {"unscreened_plasma_energy_of_free_electrons_eV": 1.59, "least_unscreened_plasma_energy_over_polarisations_eV": 1.36, "polarisation_of_plasmon_and_onset": "along c", "lowest_plasmon_eV": 16.36, "interband_onset_eV": null, "reflectance_percent": {"450 nm": 54, "550 nm": 57, "633 nm": 58, "650 nm": 58}, "permittivity_at_633_nm": {"ε1": -1.5, "ε2": 24}, "interband_ε2": {"0.5 eV": 102, "0.75 eV": 66, "1 eV": 49, "1.25 eV": 39, "1.5 eV": 30, "2 eV": 24, "3 eV": 15, "5 eV": 8.7}, "plasmonic_quality_−ε1/ε2_at_633_nm": 0.06, "colour_CIELAB": {"L*": 80, "a*": -1, "b*": 3, "C*": 3}, "sunlight_absorbed_by_an_opaque_piece_percent": 39, "daylight_through_a_10_nm_film_percent": 20, "width_of_hyperbolic_range_eV": 0.0, "absorption_of_a_small_sphere_in_water_um2_per_um3": {"400 to 700 nm": 14, "700 to 1350 nm": 4.3}, "mean_interband_ε2_from_800_to_2500_nm": 53}, "structure": {"cell": {"a": 6.045, "b": 9.216, "c": 5.786}, "sites": [["Zr", "4c", 0.0346, 0.25, 0.1656], ["Zr", "8d", 0.2003, 0.0566, 0.6392], ["Ni", "4c", 0.3859, 0.25, 0.8939]], "relaxed_in": "r²SCAN", "starting_structure": "a calculated one from the Alexandria database"}, "ground_state": {"method": "r²SCAN", "program": "dft", "energy_above_hull_meV_per_atom": 27, "magnetic_order": "none"}, "notes_on_the_results": {"notes": ["The free electrons' plasma energy is 1.59 eV (1.6 along a, 1.4 along b and 1.8 along c). The plasmon is given for light polarised along c, where the crystal conducts best. That polarisation's ε₁ first rises through zero at 1.95 eV, but with an ε₂ of 24 that is too damped to count as a plasmon. The lowest zero that is sharp, or has little loss, is the plasmon at 16.36 eV.", "For light polarised along c, the ε₂ of the transitions between bands is already over 1 at 0.3 eV, the lowest energy that is looked at, so no onset is given. A clear window, in which it stays under 1 just above the plasmon, is looked for only where the plasmon lies under 5 eV.", "At 633 nm, depending on the polarisation, it reflects 61% along a, 56% along b and 56% along c, a contrast of 5 points.", "The absorption of a small sphere of it in water has no strong, clear peak between 0.5 and 5 eV, but rises to 61 μm² per μm³ by 5 eV. The sphere's plasmon needs ε₁ near −3.5 and a small ε₂.", "From 0.44 eV to 1.71 eV, ε₁ is negative for one polarisation and positive for another, and that is the widest of several such stretches. But to count as hyperbolic it has to be larger in size than ε₂ in both, and no such range is 0.05 eV wide. Within that stretch it comes nearest at 1.20 eV, where ε is 6.1 + 42i along a, −13 + 44i along b and −1.6 + 36i along c.", "The remaining notes are on the crystal's structure and ground state.", "Another structure of this formula, one built by analogy with a form of Zr₃Fe, in space group Cmcm, lies 22 meV per atom below the crystal."]}, "run_times": {"this_property": ["r²SCAN single point with independent-particle optics (16 atoms, 192 k-points, 96-point k-mesh for the optics, 283 bands, k·p interpolation between the k-points): 6.2 min on 4 vCPUs (Intel Xeon)."]}}